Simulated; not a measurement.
{"formula": "Sr2NiBr6", "space_group": "P2_1/c", "property": "relaxed structure and formation energy", "method": {"name": "r²SCAN+U+rVV10 (U = 2.4 eV on Ni)", "program": "dft", "known_error": "On oxides and halides with a U in our tests, it missed measured formation enthalpies by 0.03 eV per atom and volumes by 2% on average. Its competing phases and elements may have used any of our builds. Put on one zero, their energies agreed within 0.13 meV per atom in nine of ten, but about one magnetic run in fifty ended in another state."}, "notes": ["A learned potential took the relaxation's first steps, and DFT finished it. No distortion of lower symmetry was looked for, except any that an order of spins or orbitals brings, so the crystal may be unstable against one.", "The hull is built from a list of measured and predicted phases of these elements, in the same method. Most of those were relaxed by a learned potential and then loosely by DFT, which in a few left the potential's cell as it was.", "The energies of the metals with a U, and of O₂, F₂ and Cl₂, each have a shift that is fitted to measured formation enthalpies.", "A label such as Br1 counts that element's sites, in the structure's order.", "Our list of phases has no other structure of this formula, so none was compared.", "In our tests on five chlorides and bromides, the gap in r²SCAN with a U was up to 1.5 eV too narrow.", "r²SCAN+U+rVV10 can choose the wrong magnetic order, or give one to a crystal that really has none."], "structure": {"cell": {"a": 6.784, "b": 7.745, "c": 11.775, "beta": 124.3}, "sites": [["Sr", "4e", 0.2848, 0.1075, 0.7459], ["Ni", "2a", 0, 0, 0], ["Br", "4e", 0.1411, 0.0211, 0.2492], ["Br", "4e", 0.2156, 0.7007, 0.0519], ["Br", "4e", 0.3695, 0.169, 0.0525]], "relaxed_in": "r²SCAN+U+rVV10 (U = 2.4 eV on Ni)", "before_relaxation": {"source": "a calculated one from the Alexandria database", "space_group": "P2_1/c", "cell": {"a": 6.961, "b": 7.82, "c": 12.02, "beta": 124.76}, "sites": [["Sr", "4e", 0.2805, 0.1085, 0.7458], ["Ni", "2a", 0, 0, 0], ["Br", "4e", 0.1343, 0.0213, 0.2448], ["Br", "4e", 0.2152, 0.7034, 0.053], ["Br", "4e", 0.3633, 0.1649, 0.0546]]}}, "values": {"formation_energy_eV_per_atom": -1.832, "energy_above_hull_meV_per_atom": 5, "band_gap_eV": 2.79, "gap_is_direct": true, "least_direct_gap_eV": 2.79, "density_g_per_cm3": 4.64, "volume_Å3_per_atom": 28.39, "magnetic_order": "antiferromagnetic", "kind_of_order_is_decided_in_this_method": true, "net_moment_μB_per_formula_unit": 0.0, "dimensions_of_bonding": 3, "is_polar": false, "nearest_neighbours_Å": {"Ni–Br": 2.53, "Sr–Br": 3.04}, "neighbours": {"Sr": "8 Br at 3.04 to 3.36 Å [1 more Br at 3.99 Å]", "Ni": "6 Br (2 at 2.53, 2 at 2.57 and 2 at 2.62 Å) [NiBr₆ octahedron, angles 87 to 93°]", "Br1": "1 Ni at 2.53 Å and 2 Sr at 3.04 and 3.09 Å", "Br2": "1 Ni at 2.62 Å and 3 Sr (1 at 3.15, 1 at 3.20 and 1 at 3.31 Å)", "Br3": "1 Ni at 2.57 Å and 3 Sr (1 at 3.07, 1 at 3.16 and 1 at 3.36 Å)"}, "shortest_distances_of_other_pairs_Å": {"Sr–Ni": 3.88}, "lowest_mixture_of_other_formulas": [{"formula": "SrBr2", "space_group": "P4/n", "share_of_atoms": 0.667, "formation_energy_eV_per_atom": -2.424, "structure_is_from": "the Materials Project"}, {"formula": "NiBr2", "space_group": "R-3m", "share_of_atoms": 0.333, "formation_energy_eV_per_atom": -0.666, "structure_is_from": "the Materials Project"}], "energy_above_that_mixture_meV_per_atom": 5}, "notes_on_the_results": {"notes": ["Through its 8 Br, Sr shares a face with 1 Ni, edges with 4 Sr and 2 Ni, and corners with 6 Sr and 1 Ni. Through its 6 Br, Ni shares faces with 2 Sr, edges with 4 Sr, and corners with 2 Sr.", "The formation energy is relative to fcc Sr (ferromagnetic in r²SCAN+rVV10, unlike the real metal; the moments lower that metal by about 8 meV per Sr atom), Ni's fitted energy and solid Br₂.", "Occupations of the d shells' natural orbitals, out of 1 for each spin, with U = 2.4 eV on Ni: Ni, majority 1.00 × 5 and minority 1.00 × 3, 0.21, 0.18.", "The band gap is direct, at the zone-boundary point k = (0.5, 0.5, −0.5). The conduction bands are as low at the zone-boundary point k = (0.5, 0.5, 0), to within 0.01 eV. Here k is in the reciprocal axes of the conventional cell."]}, "run_times": {"relaxation_and_ground_state": ["The learned potential PET-OMat, first guess at the structure, which DFT may not use (18 atoms): 10 s on 4 vCPUs (AMD EPYC).", "r²SCAN+U+rVV10 single point, 12 runs (spin-polarised): from 8 s (36 atoms, 12 k-points, light settings) to 50 s (18 atoms, 72 k-points) on 16 vCPUs, summing to 3.7 min.", "r²SCAN+U+rVV10 single point (18 atoms, 24 k-points, light settings): 17 s on 4 vCPUs (Intel Xeon).", "r²SCAN+U+rVV10 relaxation (18 atoms, 24 k-points, spin-polarised, 5 steps): 18 s on 16 vCPUs (Intel Xeon).", "r²SCAN+U+rVV10 single point with band energies, 2 runs (18 atoms, 72 k-points, spin-polarised): 35 s (bands at 106 k-points) and 78 s (bands at 88 k-points) on 16 vCPUs.", "Together these used 96 vCPU-minutes."]}}